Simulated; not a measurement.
{"formula": "MgZn7", "space_group": "Fm-3m", "property": "electric field gradients and quadrupole couplings", "method": {"name": "r²SCAN", "program": "dft", "known_error": "In our tests on 74 crystals, 83 quadrupole couplings of various elements lay typically 10% from the measured ones, and within 25% four times in five, though small ones can be far off."}, "notes": ["The gradients are for atoms at rest. Vzz is the tensor's principal value of largest size. A coupling is the size of eQVzz/h, for the isotope's tabulated quadrupole moment Q (Stone, IAEA, INDC(NDS)-0833, 2021). A site's number counts its element's sites in the structure's order."], "caution": "Some of these results are doubtful; see the notes after them.", "structure": {"cell": {"a": 7.838}, "sites": [["Mg", "4a", 0, 0, 0], ["Zn", "4b", 0.5, 0.5, 0.5], ["Zn", "24d", 0, 0.25, 0.25]], "relaxed_in": "r²SCAN", "starting_structure": "a calculated one from the Alexandria database"}, "values": {"sites": {"Mg": {"Vzz_1e21_V_per_m2": 0.0}, "Zn1": {"Vzz_1e21_V_per_m2": 0.0}, "Zn2": {"Vzz_1e21_V_per_m2": -0.78, "asymmetry": 0.95, "Vzz_axis": "along ⟨110⟩ (towards a neighbouring Mg)", "isotope": "67Zn", "quadrupole_coupling_size_MHz": 2.31, "highest_NQR_line_MHz": 0.615}}}, "ground_state": {"method": "r²SCAN", "program": "dft", "energy_above_hull_meV_per_atom": 93, "magnetic_order": "none"}, "notes_on_the_results": {"notes": ["At Zn2, a coarser mesh of k-points changes the gradient by 8%.", "Where the asymmetry is near 1, Vzz's sign and axis say little."]}, "run_times": {"this_property": ["r²SCAN single point with electric field gradients, 2 runs (8 atoms): 11 s (12×12×12 k-mesh) and 14 s (15×15×15 k-mesh) on 4 vCPUs (AMD EPYC)."]}}